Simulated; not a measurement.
{"formula": "C16H13ClO2S", "space_group": "P-1", "property": "effective masses", "method": {"name": "r²SCAN+rVV10 without spin–orbit coupling or phonons, as the bare bands' conductivity masses, averaged over each edge's carriers at 300 K", "program": "The DFT code and BoltzTraP2 26.3.1"}, "notes": ["A carrier's mass is the harmonic mean over directions.", "The distance to the next band is the least at one k-point, among the states within 0.1 eV of the edge.", "Coordinates of k are in the reciprocal axes of the conventional cell.", "The remaining notes are on the crystal's structure and ground state.", "In a crystal of molecules, the gap in r²SCAN+rVV10 was typically 35 to 45% narrower than by G₀W₀ in our tests."], "caution": "The crystal's structure or ground state is in some doubt; see the notes after the results.", "values": {"electron_mass_mₑ": 8.5, "electron_masses_by_direction_mₑ": {"along [011]": 3.7, "at 16° from [110]": 18, "at 14° from [1−11]": 37}, "electron_density_of_states_mass_mₑ": 9.2, "effective_density_of_conduction_states_at_300_K_per_cm3": 7e+20, "conduction_bottom_at": "near k = (−0.17, 0.14, 0.26)", "distance_to_the_next_conduction_band_eV": 0.1, "hole_mass_mₑ": 6.9, "hole_masses_by_direction_mₑ": {"at 26° from [111]": 3.2, "at 17° from [11−1]": 12, "at 13° from [1−10]": 26}, "hole_density_of_states_mass_mₑ": 7.9, "effective_density_of_valence_states_at_300_K_per_cm3": 5.6e+20, "valence_top_at": "near k = (−0.19, 0.22, 0.49)", "distance_to_the_next_valence_band_eV": 0.03}, "structure": {"cell": {"a": 8.394, "b": 7.443, "c": 10.994, "alpha": 90, "beta": 96.54, "gamma": 109.34}, "sites": [["C", "2i", -0.0142, 0.245, 0.4682], ["C", "2i", 0.0031, 0.2308, 0.2455], ["C", "2i", 0.0694, 0.8421, 0.8712], ["C", "2i", 0.0867, 0.8325, 0.6537], ["C", "2i", 0.0817, 0.7493, 0.4241], ["C", "2i", 0.0581, 0.3408, 0.6684], ["C", "2i", 0.0757, 0.3859, 0.7936], ["C", "2i", 0.2325, 0.9773, 0.8923], ["C", "2i", 0.248, 0.9718, 0.6743], ["C", "2i", 0.2031, 0.3881, 0.6072], ["C", "2i", 0.2395, 0.4768, 0.8498], ["C", "2i", 0.3101, 0.0487, 1.0197], ["C", "2i", 0.3203, 0.0416, 0.7919], ["C", "2i", 0.3195, 0.0395, 0.3364], ["C", "2i", 0.3662, 0.4789, 0.663], ["C", "2i", 0.3831, 0.5239, 0.7875], ["H", "2i", 0.0332, 0.644, 0.1562], ["H", "2i", -0.0005, 0.2113, 0.0514], ["H", "2i", 0.1266, 0.3418, 0.2593], ["H", "2i", 0.2388, 0.128, 0.0599], ["H", "2i", 0.2201, 1.0181, 0.2597], ["H", "2i", 0.3171, 0.0296, 0.5978], ["H", "2i", 0.3056, 0.1362, 0.4057], ["H", "2i", 0.4415, 0.1421, 1.0218], ["H", "2i", 0.3077, 0.9294, 0.0784], ["H", "2i", 0.4453, 0.1497, 0.8048], ["H", "2i", 0.4457, 0.0936, 0.3066], ["H", "2i", 0.4922, 0.4082, 0.1628], ["H", "2i", 0.5232, 0.4914, 0.3855], ["O", "2i", 0.1598, 0.3288, 0.4867], ["O", "2i", 0.3088, 0.6839, 0.301], ["S", "2i", 0.2987, 0.8122, 0.4026], ["Cl", "2i", 0.268, 0.5378, 1.006]], "relaxed_in": "r²SCAN+rVV10", "starting_structure": "a measured one from the Crystallography Open Database"}, "ground_state": {"method": "r²SCAN+rVV10", "program": "dft", "energy_above_hull_meV_per_atom": 219, "magnetic_order": "none"}, "notes_on_the_results": {"notes": ["The conduction band comes within 0.02 eV of its bottom at the zone-boundary point k = (0, 0, 0.5) too.", "The valence band comes within 0.02 eV of its top at the zone-boundary point k = (0, 0, 0.5) too.", "The remaining notes are on the crystal's structure and ground state.", "The crystal's relaxation moved far from the starting structure.", "Its volume ends 6% smaller and its cell's b ends 8% shorter than in the measured structure from which it began. The calculation leaves out thermal and zero-point expansion."], "on_the_method": {"known_error": "We have no test on crystals of molecules or on bands as narrow as its electrons' and holes', whose masses depend strongly on the functional, and whose real carriers often hop as small polarons."}}, "run_times": {"this_property": ["r²SCAN+rVV10 single point with band energies, 6 runs (66 atoms, 18 k-points): from 15 s (bands at 2 k-points) to 1.9 min (bands at 320 k-points) on 16 vCPUs (Intel Xeon), summing to 5.2 min.", "BoltzTraP2, band interpolation and Boltzmann transport (66 atoms, 5 bands, 295 irreducible k-points): 3 s on 4 vCPUs (Intel Xeon).", "Together these used 83 vCPU-minutes."]}}